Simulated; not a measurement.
{"formula": "C22H26N4O2S2", "space_group": "P-1", "property": "relaxed structure and formation energy", "method": {"name": "r²SCAN+rVV10", "program": "dft", "known_error": "On molecular and organic crystals with hydrogen in our tests, none with a Hubbard U, it put 14 formation energies 0.1 eV per atom below their measured enthalpies, and made volumes 5% too small, on average. Its competing phases and elements may have used any of our builds. Put on one zero, their energies agreed within 0.13 meV per atom in nine of ten, but about one magnetic run in fifty ended in another state."}, "notes": ["The hull is built from a list of measured and predicted phases of these elements, in the same method. Most of those were relaxed by a learned potential and then loosely by DFT, which in a few left the potential's cell as it was.", "The formation energy leaves out zero-point energy, which matters with so much hydrogen, and in our tests those of compounds rich in N–H bonds lay 0.06 to 0.19 eV per atom below their measured enthalpies.", "The cohesive energy is relative to free atoms, and not to free molecules.", "An organic compound can lie far above the hull and still keep, since its bonds change only over high barriers.", "The groups are judged by their atoms' distances, and leave out bonds to metals.", "A label such as C1 counts that element's sites, in the structure's order.", "The formation energy is relative to graphite, H₂ molecules, O₂ molecules, N₂ molecules and orthorhombic S₈.", "Our list of phases has no other structure of this formula, so none was compared.", "In a crystal of molecules, the gap in r²SCAN+rVV10 was typically 35 to 45% narrower than by G₀W₀ in our tests."], "structure": {"cell": {"a": 4.685, "b": 9.956, "c": 11.182, "alpha": 96.64, "beta": 95.59, "gamma": 88.99}, "sites": [["C", "2i", 0.0312, 0.2198, 0.3772], ["C", "2i", 0.0323, 0.8106, 0.1061], ["C", "2i", 0.0614, 0.4294, 0.9855], ["C", "2i", 0.057, 0.5251, 0.6996], ["C", "2i", 0.1629, 0.4538, 0.3892], ["C", "2i", 0.1633, 0.6714, 0.0748], ["C", "2i", 0.1828, 0.7607, 0.7152], ["C", "2i", 0.2062, 0.3267, 0.4278], ["C", "2i", 0.2264, 0.6324, 0.7532], ["C", "2i", 0.3546, 0.9323, 0.2681], ["C", "2i", 0.3687, 0.8718, 0.776], ["H", "2i", 0.0667, 0.1211, 0.4083], ["H", "2i", 0.0807, 0.1545, 0.9749], ["H", "2i", 0.1207, 0.1933, 0.8265], ["H", "2i", 0.0958, 0.4241, 0.7252], ["H", "2i", 0.1587, 0.393, 0.0691], ["H", "2i", 0.2356, 0.4342, 0.9275], ["H", "2i", 0.2683, 0.636, 0.1574], ["H", "2i", 0.2956, 0.5382, 0.4299], ["H", "2i", 0.3292, 0.6816, 0.0143], ["H", "2i", 0.3317, 0.9681, 0.0952], ["H", "2i", 0.3731, 0.3091, 0.4985], ["H", "2i", 0.3758, 0.9498, 0.6132], ["H", "2i", 0.3983, 0.618, 0.8227], ["O", "2i", 0.455, 0.8773, 0.8841], ["N", "2i", 0.2476, 0.9112, 0.1532], ["N", "2i", 0.4418, 0.9659, 0.7032], ["S", "2i", 0.2526, 0.8494, 0.3794]], "relaxed_in": "r²SCAN+rVV10", "before_relaxation": {"source": "a measured one from the Crystallography Open Database", "space_group": "P-1", "cell": {"a": 4.912, "b": 10.048, "c": 11.302, "alpha": 96.25, "beta": 98.11, "gamma": 90.12}, "sites": [["C", "2i", 0.022, 0.2182, 0.3779], ["C", "2i", 0.0481, 0.8049, 0.105], ["C", "2i", 0.055, 0.431, 0.9866], ["C", "2i", 0.0632, 0.532, 0.6972], ["C", "2i", 0.154, 0.448, 0.3894], ["C", "2i", 0.1628, 0.6717, 0.0751], ["C", "2i", 0.1942, 0.7621, 0.7105], ["C", "2i", 0.1971, 0.325, 0.4247], ["C", "2i", 0.235, 0.6345, 0.7476], ["C", "2i", 0.3543, 0.9312, 0.2671], ["C", "2i", 0.3801, 0.872, 0.7719], ["H", "2i", 0.0494, 0.1347, 0.4054], ["H", "2i", 0.0558, 0.167, 0.9673], ["H", "2i", 0.0789, 0.2026, 0.8376], ["H", "2i", 0.0925, 0.447, 0.7215], ["H", "2i", 0.1398, 0.4003, 0.0613], ["H", "2i", 0.197, 0.4362, 0.9356], ["H", "2i", 0.2528, 0.6397, 0.1485], ["H", "2i", 0.2709, 0.5191, 0.4237], ["H", "2i", 0.3009, 0.6801, 0.0228], ["H", "2i", 0.3136, 0.957, 0.1059], ["H", "2i", 0.3476, 0.3116, 0.4817], ["H", "2i", 0.3688, 0.9588, 0.6291], ["H", "2i", 0.3802, 0.6201, 0.8068], ["O", "2i", 0.4644, 0.8804, 0.8797], ["N", "2i", 0.2542, 0.908, 0.1549], ["N", "2i", 0.453, 0.9653, 0.7016], ["S", "2i", 0.2566, 0.85, 0.3771]]}}, "values": {"formation_energy_eV_per_atom": -0.15, "energy_above_hull_meV_per_atom": 147, "cohesive_energy_eV_per_atom": 4.82, "band_gap_eV": 2.79, "gap_is_direct": true, "least_direct_gap_eV": 2.79, "density_g_per_cm3": 1.43, "volume_Å3_per_atom": 9.21, "magnetic_order": "none", "covalent_groups_of_non_metals_per_formula_unit": {"C22H26N4O2S2": 1}, "dimensions_of_bonding": 0, "is_polar": false, "nearest_neighbours_Å": {"H–N": 1.02, "C–H": 1.08, "C–O": 1.23, "C–N": 1.33, "C–C": 1.39, "C–S": 1.68}, "neighbours": {"C1, C4, C5, C8 and C9": "1 H at 1.08 to 1.09 Å and 2 C at 1.39 to 1.40 Å (C–C–C 120°)", "C2": "2 H at 1.09 Å (108° apart), 1 N at 1.45 Å and 1 C at 1.52 Å (N–C–C 112°)", "C3 and C6": "2 H at 1.09 to 1.10 Å (106 to 107° apart) and 2 C at 1.52 Å (C–C–C 112 to 113°)", "C7": "3 C (2 at 1.40 and 1 at 1.48 Å)", "C10": "2 N at 1.33 and 1.39 Å (116° apart) and 1 S at 1.68 Å", "C11": "1 O at 1.23 Å, 1 N at 1.38 Å and 1 C at 1.48 Å", "H1, H2, H3, H4, H5, H6, H7, H8, H9, H11 and H13": "1 C at 1.08 to 1.10 Å", "H10": "1 N at 1.02 Å, facing 1 O at 1.83 Å (N–H···O 134°)", "H12": "1 N at 1.02 Å, facing 1 S at 2.70 Å (N–H···S 167°)", "O": "1 C at 1.23 Å", "N1 and N2": "1 H at 1.02 Å and 2 C at 1.33 to 1.45 Å (C–N–C 125 to 127°)", "S": "1 C at 1.68 Å"}, "lowest_mixture_of_other_formulas": [{"formula": "(NH4)2S", "space_group": "Fm-3m", "share_of_atoms": 0.393, "formation_energy_eV_per_atom": -0.377, "structure_is_from": "OQMD"}, {"formula": "C", "share_of_atoms": 0.366}, {"formula": "CH4", "space_group": "I-43m", "share_of_atoms": 0.134, "formation_energy_eV_per_atom": -0.258, "structure_is_from": "the Materials Project"}, {"formula": "H2O", "space_group": "R-3", "share_of_atoms": 0.107, "formation_energy_eV_per_atom": -1.067, "structure_is_from": "the Materials Project"}], "energy_above_that_mixture_meV_per_atom": 147}, "measured": ["Measured at 298 K: a = 4.912 Å, b = 10.048 Å, c = 11.302 Å, α = 96.25°, β = 98.11° and γ = 90.12° (Dong et al., Zeitschrift für Kristallographie - New Crystal Structures 222, 279, 2007; COD 8102151). The relaxed volume is 6.1% smaller. In the measured cell, the relaxed fractional coordinates put every atom but H within 0.10 Å of its measured place, and every H within 0.27 Å. A measured place of H is often rough, above all where it was found with X-rays, which hardly see H and put it too near the atom that it is bonded to."], "notes_on_the_results": {"notes": ["DFT reaches this structure both by itself and after a learned potential has taken the relaxation's first steps. No distortion of lower symmetry was looked for, except any that an order of spins or orbitals brings, so the crystal may be unstable against one.", "Its volume ends 6% smaller than in the measured structure from which it began. The calculation leaves out thermal and zero-point expansion.", "The strongest bonds, judged by their lengths, form separate C₂₂H₂₆O₂N₄S₂ groups, and the shortest contact between those is H–H at 2.22 Å. Between atoms other than H it is C–C at 3.08 Å.", "No moments survive from a start with parallel spins.", "The band gap is direct, at a point near k = (−0.02, 0.17, 0.14). The valence bands are as high at Γ, to within 0.01 eV. The conduction bands are as low at a point near k = (0.01, −0.28, 0.1), to within 0.01 eV. Here k is in the reciprocal axes of the conventional cell."]}, "run_times": {"relaxation_and_ground_state": ["The learned potential PET-MAD, first guess at the structure, which DFT may not use (56 atoms): 42 s on 4 vCPUs (AMD EPYC).", "r²SCAN+rVV10 single point, 2 runs (56 atoms, 20 k-points, spin-polarised): 17 s each on 16 vCPUs (AMD EPYC).", "r²SCAN+rVV10 relaxation, 5 runs (56 atoms): from 8 s (20 k-points, 2 steps) to 48 s (20 k-points, 16 steps) on 16 vCPUs (AMD EPYC), summing to 1.9 min.", "r²SCAN+rVV10 single point with band energies, 3 runs (56 atoms, 20 k-points): from 10 s (bands at 15 k-points) to 23 s (bands at 104 k-points) on 16 vCPUs (AMD EPYC), summing to 44 s.", "Together these used 55 vCPU-minutes."]}}